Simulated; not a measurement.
{"formula": "La4Pt3Ga16", "space_group": "P4/mmm", "property": "relaxed structure and formation energy", "method": {"name": "r²SCAN", "program": "dft", "known_error": "On alloys and other crystals with few anions or none in our tests, it missed measured formation enthalpies by 0.05 eV per atom and volumes by 1.5% on average. Its competing phases and elements may have used any of our builds. Put on one zero, their energies agreed within 0.13 meV per atom in nine of ten, but about one magnetic run in fifty ended in another state."}, "notes": ["A learned potential took the relaxation's first steps, and DFT finished it. No distortion of lower symmetry was looked for, except any that an order of spins or orbitals brings, so the crystal may be unstable against one.", "The values with spin–orbit coupling rest on a further run, with no atom moved. All the others leave it out.", "The hull is built from a list of measured and predicted phases of these elements, in the same method. Most of those were relaxed by a learned potential and then loosely by DFT, which in a few left the potential's cell as it was.", "In our tests the cohesive energies of 22 transition metals missed by 0.4 eV per atom on average, and a compound carries its elements' errors in proportion.", "The states at the Fermi level are averaged over about 0.1 eV.", "A label such as Pt1 counts that element's sites, in the structure's order.", "The formation energy is relative to double hcp La, fcc Pt and α-Ga.", "Our list of phases has no other structure of this formula, so none was compared."], "structure": {"cell": {"a": 6.313, "c": 11.357}, "sites": [["La", "4i", 0, 0.5, 0.1935], ["Pt", "1a", 0, 0, 0], ["Pt", "2e", 0, 0.5, 0.5], ["Ga", "2g", 0, 0, 0.2339], ["Ga", "2h", 0.5, 0.5, 0.1999], ["Ga", "4j", 0.2927, 0.2927, 0], ["Ga", "8r", 0.2517, 0.2517, 0.3817]], "relaxed_in": "r²SCAN", "before_relaxation": {"source": "a guess, made by putting other elements into a known structure and scaling its cell", "space_group": "P4/mmm", "cell": {"a": 6.352, "c": 11.432}, "sites": [["La", "4i", 0, 0.5, 0.1929], ["Pt", "1a", 0, 0, 0], ["Pt", "2e", 0, 0.5, 0.5], ["Ga", "2g", 0, 0, 0.2339], ["Ga", "2h", 0.5, 0.5, 0.2], ["Ga", "4j", 0.292, 0.292, 0], ["Ga", "8r", 0.254, 0.254, 0.3808]]}}, "values": {"formation_energy_eV_per_atom": -0.691, "energy_above_hull_meV_per_atom": 67, "cohesive_energy_eV_per_atom": 4.09, "band_gap_eV": 0.0, "states_at_fermi_level_per_eV_per_atom": 0.27, "unenhanced_sommerfeld_coefficient_mJ_per_K2_per_mol_of_atoms": 0.64, "density_g_per_cm3": 8.28, "volume_Å3_per_atom": 19.68, "magnetic_order": "none", "formation_energy_with_spin_orbit_eV_per_atom": -0.687, "band_gap_with_spin_orbit_eV": 0.0, "states_at_fermi_level_with_spin_orbit_per_eV_per_atom": 0.27, "dimensions_of_bonding": 3, "is_polar": false, "nearest_neighbours_Å": {"Pt–Ga": 2.61, "Ga–Ga": 2.62, "La–Ga": 3.09}, "neighbours": {"La": "12 Ga (4 at 3.09, 6 at 3.16 and 2 at 3.19 Å) and 1 Pt at 3.48 Å", "Pt1": "6 Ga (4 at 2.61 and 2 at 2.66 Å) [octahedron]", "Pt2": "8 Ga at 2.61 Å and 2 La at 3.48 Å", "Ga1 and Ga3": "1 Pt at 2.61 to 2.66 Å, 4 Ga at 2.62 to 2.93 Å and 4 La at 3.16 to 3.19 Å", "Ga2": "8 Ga (4 at 2.93 and 4 at 3.03 Å) and 4 La at 3.16 Å [cuboctahedron]", "Ga4": "2 Pt at 2.61 Å, 7 Ga at 2.69 to 3.18 Å and 2 La at 3.09 Å"}, "lowest_mixture_of_other_formulas": [{"formula": "La2PtGa7", "space_group": "P4mm", "share_of_atoms": 0.435, "formation_energy_eV_per_atom": -0.766, "structure_is_by_analogy": true}, {"formula": "LaPtGa6", "space_group": "P4/mmm", "share_of_atoms": 0.348, "formation_energy_eV_per_atom": -0.648, "structure_is_by_analogy": true}, {"formula": "LaPtGa3", "space_group": "Cmcm", "share_of_atoms": 0.217, "formation_energy_eV_per_atom": -0.922, "structure_is_by_analogy": true}], "energy_above_that_mixture_meV_per_atom": 67}, "notes_on_the_results": {"notes": ["No lower state came from starting with parallel spins."]}, "run_times": {"relaxation_and_ground_state": ["The learned potential PET-MAD, first guess at the structure, which DFT may not use (23 atoms): 18 s on 4 vCPUs (AMD EPYC).", "r²SCAN single point, 2 runs (23 atoms): 24 s (72 k-points, light settings) and 27 s (18 k-points, spin-polarised) on 4 vCPUs (Intel Xeon).", "r²SCAN single point, 3 runs (23 atoms): from 8 s (72 k-points, spin-polarised, light settings) to 21 s (192 k-points) on 16 vCPUs, summing to 40 s.", "r²SCAN relaxation, 2 runs (23 atoms): 15 s (192 k-points, 5 steps) and 22 s (100 k-points, 6 steps) on 16 vCPUs.", "r²SCAN single point with band energies (23 atoms, 100 k-points, bands at 78 k-points): 50 s on 16 vCPUs (Intel Xeon).", "r²SCAN single point with density of states (23 atoms, 75 k-points, 600-point k-mesh for the density of states): 12 s on 16 vCPUs (AMD EPYC).", "r²SCAN+SOC single point with density of states (23 atoms, 75 k-points, 600-point k-mesh for the density of states): 95 s on 16 vCPUs (Intel Xeon).", "Together these used 67 vCPU-minutes."]}}